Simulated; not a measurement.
{"formula": "V12Ni", "space_group": "R-3m", "property": "magnetocrystalline anisotropy and orbital moments", "method": {"name": "r²SCAN with spin–orbit coupling, in the projected form, by second variation, summed by tetrahedra", "program": "dft", "known_error": "On 20 ferromagnetic metals in our tests, given their measured structures and orders, it had the measured easy direction for 16 and the anisotropy constant within a factor of two for 10, but another order can reverse its sign. r²SCAN has no unique form for spins that can tilt. On 60 random magnets with small cells, in the DFT code but with smearing, older PAW data and coarser k-meshes, the spin–orbit part in its multicollinear form, which we trust less, differed from the projected form's by a median of 21%, and had the other sign for 6. In the projected form, second variation came within 10% of self-consistent runs for 56 of the 58 of those that had both."}, "notes": ["The anisotropy is for 0 K, and includes the dipolar energy. We haven't tested the orbital moments against measurements.", "The remaining notes are on the crystal's structure and ground state.", "r²SCAN can give a metal moments that are too large, or that the real one lacks, and can choose the wrong order."], "caution": "The crystal's structure or ground state is in some doubt; see the notes after the results.", "values": {"anisotropy_constant_MJ_per_m3": -0.24, "anisotropy_energy_meV_per_magnetic_atom": -0.044, "easy_plane_at_right_angles_to": "c", "direction_is_clear_of_the_k_point_error": true, "spin_magnetisation_T": 0.08, "orbital_moments_μB": {"spins along c": {"V1": -0.018, "V2": -0.011, "V3": -0.011, "Ni": 0.026}, "spins along a": {"V1": -0.017, "V2": -0.017, "V3": -0.013, "Ni": 0.011}}}, "structure": {"cell": {"a": 4.771, "c": 26.634}, "sites": [["V", "6c", 0, 0, 0.1668], ["V", "6c", 0, 0, 0.3495], ["V", "6c", 0, 0, 0.4572], ["V", "18h", 0.1646, 0.8354, 0.7426], ["Ni", "3a", 0, 0, 0]], "relaxed_in": "r²SCAN", "starting_structure": "a calculated one from the Open Quantum Materials Database"}, "ground_state": {"method": "r²SCAN", "program": "dft", "energy_above_hull_meV_per_atom": null, "magnetic_order": "ferrimagnetic", "kind_of_order_is_decided_in_this_method": false}, "notes_on_the_results": {"notes": ["In the calculated order, spins are parallel out to 2.75 Å, and opposed in all of the V2–V3 pairs at 2.87 Å and in none of the V2–V2 pairs at 2.89 Å. An element's sites are numbered as they come in the structure. The real crystal's pattern can be another.", "Spin–orbit coupling is added to the collinear state by second variation. In r²SCAN the spin moments within atomic spheres are V1 1.09, V2 0.73, V3 −0.84, V4 −0.12, Ni 0.28 μB.", "The spins lie in the plane at right angles to c. Along c they cost 0.044 meV per magnetic atom more, so K = −0.243 MJ/m³, to within about 0.015 from the k-points and how they are summed.", "In meV per magnetic atom, the energy along a less that along c is made of −0.0376 from spin–orbit coupling in second variation with smearing, −0.0053 from removing the smearing and −0.0013 from the dipolar fields between the atoms (without a sample's shape). Half the change in each element's spin–orbit energy is V −0.0179, Ni −0.0196. That splits what two elements cause together equally between them, and would add up to the first part if second order were exact.", "Orbital moments are means over a site's atoms, projected on orthogonalised (Löwdin) atomic orbitals, in second variation, and positive where parallel to the atom's spin.", "The anisotropy field 2|K|/M would be 7.3 T, but no field, magnetic hardness or energy product is given as a value where μ₀M is under 0.2 T.", "The dipolar part is summed over the spin density of the run without spin–orbit coupling. It leaves out each atom's field on itself, taking an atom to be all the points that lie nearest to it. With touching spheres as the atoms, it would be −0.002 meV per magnetic atom, in place of −0.001.", "In its projected form, r²SCAN sees the spin density only along the direction that is being tested, so a tilt of the spins away from that direction has no exchange field.", "The finest k-mesh has 2,048 points. The directions' energies are summed on it by tetrahedra, which have no smearing but converge more slowly with the k-mesh. The density, the spin and orbital moments and the elements' shares have a Gaussian smearing of 0.1 eV. The PAW data and the cutoff, of 528 eV, are the defaults of the DFT code.", "The remaining notes are on the crystal's structure and ground state.", "The magnetic order is undecided, since the lowest states are too close to rank with confidence.", "The energy above the hull isn't given."]}, "run_times": {"this_property": ["r²SCAN single point (13 atoms, 256 k-points, spin-polarised): 25 s on 4 vCPUs (Intel Xeon).", "NumPy and SciPy, dipolar sum over the spin density: 6 s on 4 vCPUs (Intel Xeon).", "r²SCAN single point with force-theorem magnetic anisotropy, continued from the converged state (13 atoms, 256 k-points, 2,048-point k-mesh for the non-self-consistent bands, spin-polarised): 4.3 min on 4 vCPUs (Intel Xeon).", "Together these used 19 vCPU-minutes."]}}